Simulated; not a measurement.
{"material": "amorphous Al₄₉P₃₀B₂₁ oxide", "family": "silicate glasses and oxynitrides", "design": {"base": "Al", "second": "P", "second_percent": 30, "third": "B", "third_percent": 21, "fourth": null, "fourth_percent": 0, "nitrogen": 0}, "nominal_atomic_percent": {"Al": 17.5, "B": 7.5, "O": 64.29, "P": 10.71}, "method": "One cell of this glass, which learned potentials quenched from the melt and DFT then relaxed. One cell's values scatter about the glass's. Springs kept the hot anions from pairing. So fast a quench leaves more disorder than a real glass has, and the composition may really crystallise or unmix. VASP then calculated the cells in r²SCAN+rVV10 at one k-point, without spin. A learned potential proposes how the ions follow a strain or a field, and directions in which it slides are pinned. That can leave one cell's modulus a fifth too high. The moduli are Voigt's averages, an upper bound. Neighbours are counted within 1.32 times the cation's usual distance to its three nearest anions, and their means are over the cations. The mean bond length averages each kind of bond's median. The formation energy is from the elements' crystals and molecules, with no correction. The electrons' responses are plain r²SCAN's. The spectrum is of independent electrons on a finer mesh, with the empty bands raised by HSE06's shift. Tauc's line is fitted where α is 30,000 to 200,000 per cm, and no gap is given where it ends well below the cells' lowest transitions. The index is at 633 nm, from ε∞ in a finite field, with that spectrum's dispersion.", "check_against_measurements": {"summary": "Against measurements on dense films and bulk glasses of oxides and oxynitrides, this method's mean error, and its root-mean-square error in a change, were: density 1% low and 5% (45 cases); Young's modulus 18% low and 21% (29 cases); index 1% high and 3% (34 cases); dielectric constant κ 3% low and 37% (76 cases); Tauc gap 13% low and 23% (31 cases, and 1 with no value). Over amorphous materials of all sorts, they were 1% high and 2% for 50 bond lengths, and 1% high and 13% for 53 coordination numbers. No formation energy or thermal conductivity was compared.", "properties": {"density": {"bar": "met", "least_change_taken_as_resolved": "12%"}, "Young's modulus": {"bar": "missed, with an error in a change of 21% (23% among films), against a bar of 11% and 64% for predicting no change", "least_change_taken_as_resolved": "26%"}, "refractive index": {"bar": "missed, with an error in a change of 4.1% among films, against a bar of 3.5% and 19% for predicting no change", "least_change_taken_as_resolved": "7%"}, "dielectric constant κ": {"bar": "missed, with an error in a change of 37% (45% among films), against a bar of 15% and 90% for predicting no change", "least_change_taken_as_resolved": "57%"}, "Tauc gap": {"bar": "missed, with an error in a change of 23%, against a bar of 9% and 39% for predicting no change", "least_change_taken_as_resolved": "26%"}, "mean bond length": {"bar": "missed, with an error in a change of 2.7% among films, against a bar of 2% and 22% for predicting no change", "least_change_taken_as_resolved": "4%"}, "mean coordination number": {"bar": "missed, with an error in a change of 13% (15% among films), against a bar of 10% and 69% for predicting no change", "least_change_taken_as_resolved": "17%"}}}, "atoms_in_the_cell": {"Al": 17, "B": 8, "O": 65, "P": 11}, "density_g_per_cm3": 2.61, "youngs_modulus_gpa": 56.681, "mean_coordination": 3.917, "mean_bond_length_angstrom": 1.625, "formation_energy_ev_per_atom": -2.78, "static_dielectric_constant": 5.242, "refractive_index": 1.554, "tauc_gap_ev": 7.057, "bulk_modulus_gpa": 37.209, "shear_modulus_gpa": 22.743, "electronic_dielectric_constant": 2.386, "hse06_gap_between_levels_at_gamma_ev": 6.377, "failures": [], "structure_from_the_learned_potential": {"cubic_cell_side_angstrom": 10.689, "positions_angstrom": {"Al": [[8.968, 6.681, 4.24], [9.362, 0.181, 0.585], [5.718, 9.387, 4.065], [0.616, 2.781, 2.97], [2.424, 7.456, 1.783], [10.068, 1.017, 5.069], [5.243, 9.425, 9.337], [7.671, 4.877, 6.239], [8.49, 1.615, 9.18], [0.13, 4.392, 5.535], [9.098, 6.761, 9.908], [1.159, 0.281, 2.647], [0.743, 1.268, 7.625], [2.353, 6.762, 6.329], [2.765, 4.177, 4.654], [3.527, 4.74, 9.642], [3.402, 2.51, 1.557]], "B": [[5.944, 3.322, 2.313], [6.31, 7.733, 1.979], [8.791, 9.427, 8.578], [5.758, 4.639, 4.307], [9.177, 2.85, 7.005], [5.044, 5.898, 6.301], [2.719, 4.766, 1.756], [9.903, 3.146, 0.676]], "O": [[2.275, 8.328, 5.602], [9.699, 7.135, 0.817], [9.674, 3.747, 3.268], [2.954, 3.983, 2.861], [5.42, 4.367, 3.014], [9.339, 2.048, 10.685], [10.144, 5.621, 9.13], [1.758, 5.515, 5.238], [7.357, 3.267, 2.273], [0.567, 0.407, 0.879], [1.897, 5.17, 9.221], [10.06, 7.582, 3.236], [6.849, 1.394, 6.396], [5.441, 10.334, 0.175], [1.217, 8.321, 9.552], [4.57, 1.492, 7.55], [3.301, 7.761, 0.287], [1.036, 6.72, 7.483], [3.605, 9.021, 8.852], [5.021, 5.618, 9.844], [1.003, 0.509, 9.191], [6.323, 5.896, 6.758], [1.755, 9.856, 3.778], [7.652, 0.475, 1.043], [0.42, 3.083, 1.216], [1.165, 3.301, 4.56], [3.276, 4.155, 0.635], [8.861, 10.427, 4.893], [2.661, 1.77, 0.0], [9.315, 5.449, 5.457], [8.299, 3.762, 7.421], [9.728, 1.978, 7.972], [2.217, 1.654, 2.566], [5.16, 2.427, 1.704], [5.874, 10.502, 2.691], [9.068, 4.258, 0.927], [8.903, 8.202, 9.002], [0.479, 4.306, 7.306], [8.577, 7.955, 5.411], [3.962, 6.423, 6.918], [9.651, 2.698, 5.73], [1.957, 5.835, 1.769], [2.209, 2.208, 7.671], [8.177, 5.697, 2.879], [3.187, 7.889, 3.276], [9.513, 9.487, 1.686], [6.912, 4.233, 4.823], [6.789, 1.793, 8.879], [8.912, 10.539, 9.47], [4.113, 9.706, 4.649], [1.01, 8.46, 1.652], [4.048, 3.748, 8.296], [5.898, 6.691, 1.171], [6.981, 8.766, 1.301], [7.502, 6.005, 10.063], [6.673, 9.467, 5.51], [0.531, 0.443, 6.187], [6.011, 7.901, 9.591], [6.069, 7.833, 3.283], [4.741, 5.302, 5.011], [8.537, 9.754, 7.238], [2.61, 10.058, 0.12], [5.982, 10.311, 8.059], [3.642, 3.137, 5.855], [10.52, 1.184, 3.364]], "P": [[0.717, 5.473, 8.292], [8.537, 4.285, 2.422], [2.828, 8.947, 4.344], [8.172, 9.386, 5.755], [1.726, 0.611, 10.502], [6.107, 6.559, 10.283], [6.131, 1.097, 7.639], [3.585, 2.696, 7.307], [6.467, 10.262, 1.309], [10.214, 8.137, 1.823], [2.584, 8.66, 9.933]]}}, "structure_relaxed_by_dft": {"cubic_cell_side_angstrom": 10.7, "positions_angstrom": {"Al": [[8.979, 6.69, 4.241], [9.362, 0.182, 0.588], [5.738, 9.359, 4.081], [0.596, 2.784, 2.97], [2.424, 7.483, 1.782], [10.067, 1.023, 5.079], [5.259, 9.429, 9.347], [7.676, 4.906, 6.236], [8.494, 1.619, 9.198], [0.131, 4.394, 5.55], [9.12, 6.758, 9.923], [1.162, 0.284, 2.661], [0.738, 1.286, 7.641], [2.339, 6.772, 6.34], [2.76, 4.189, 4.653], [3.549, 4.721, 9.644], [3.39, 2.527, 1.562]], "B": [[5.937, 3.321, 2.305], [6.335, 7.716, 1.978], [8.808, 9.426, 8.592], [5.745, 4.652, 4.309], [9.172, 2.866, 7.012], [5.037, 5.921, 6.307], [2.714, 4.787, 1.745], [9.909, 3.159, 0.675]], "O": [[2.248, 8.32, 5.583], [9.731, 7.147, 0.811], [9.648, 3.709, 3.257], [2.933, 4.003, 2.858], [5.404, 4.362, 3.019], [9.336, 2.051, 0.01], [10.186, 5.62, 9.17], [1.746, 5.514, 5.261], [7.349, 3.295, 2.249], [0.561, 0.408, 0.891], [1.92, 5.144, 9.219], [10.048, 7.603, 3.229], [6.926, 1.377, 6.433], [5.453, 10.324, 0.181], [1.233, 8.338, 9.562], [4.616, 1.506, 7.497], [3.306, 7.808, 0.297], [1.041, 6.714, 7.511], [3.613, 9.05, 8.865], [5.034, 5.613, 9.843], [0.984, 0.546, 9.215], [6.325, 5.926, 6.749], [1.816, 9.907, 3.793], [7.653, 0.458, 1.065], [0.416, 3.105, 1.218], [1.155, 3.317, 4.549], [3.287, 4.165, 0.629], [8.896, 10.413, 4.904], [2.641, 1.789, 0.01], [9.323, 5.445, 5.447], [8.302, 3.792, 7.419], [9.729, 1.995, 7.988], [2.206, 1.665, 2.56], [5.15, 2.417, 1.705], [5.868, 10.469, 2.695], [9.073, 4.279, 0.924], [8.917, 8.199, 9.019], [0.473, 4.302, 7.327], [8.596, 7.952, 5.422], [3.949, 6.437, 6.926], [9.66, 2.709, 5.737], [1.955, 5.863, 1.743], [2.242, 2.168, 7.668], [8.197, 5.699, 2.883], [3.194, 7.911, 3.271], [9.514, 9.493, 1.671], [6.902, 4.248, 4.832], [6.789, 1.808, 8.899], [8.914, 10.55, 9.484], [4.144, 9.662, 4.702], [1.006, 8.487, 1.679], [4.058, 3.729, 8.296], [5.916, 6.682, 1.157], [6.991, 8.758, 1.293], [7.516, 6.013, 10.063], [6.701, 9.474, 5.519], [0.515, 0.462, 6.204], [6.002, 7.895, 9.6], [6.111, 7.813, 3.29], [4.724, 5.316, 5.013], [8.553, 9.744, 7.246], [2.598, 10.093, 0.105], [5.994, 10.334, 8.084], [3.627, 3.152, 5.856], [10.529, 1.178, 3.373]], "P": [[0.73, 5.463, 8.315], [8.539, 4.29, 2.413], [2.844, 8.954, 4.356], [8.197, 9.385, 5.766], [1.708, 0.632, 10.521], [6.118, 6.555, 10.282], [6.163, 1.098, 7.652], [3.601, 2.686, 7.298], [6.473, 10.249, 1.317], [10.222, 8.152, 1.821], [2.591, 8.693, 9.945]]}}, "run_times": ["melt and quench on the learned potential PET-MAD-S 1.6, 6 runs (100 to 101 atoms): 3,226 to 7,491 s each on 4 vCPUs (AMD EPYC, Intel Xeon).", "r²SCAN+rVV10 relaxation in VASP, 6 runs (100 to 101 atoms): 190 to 438 s each on 16 vCPUs (AMD EPYC, Intel Xeon).", "r²SCAN response to a field in VASP, 4 runs (100 to 101 atoms): 837 to 1,371 s each on 16 vCPUs (AMD EPYC, Intel Xeon).", "r²SCAN response to a field in VASP (again, by damped steps, as the Born charges had missed their sum rule), 2 runs (100 to 101 atoms): 1,924 to 2,283 s each on 16 vCPUs (AMD EPYC).", "r²SCAN+rVV10 force constants in VASP, 4 runs (100 to 101 atoms): 411 to 733 s each on 16 vCPUs (AMD EPYC, Intel Xeon).", "r²SCAN+rVV10 elastic constants in VASP, 6 runs (100 to 101 atoms): 605 to 876 s each on 16 vCPUs (AMD EPYC, Intel Xeon).", "HSE06 levels in VASP, 4 runs (100 to 101 atoms): 90 to 136 s each on 16 vCPUs (AMD EPYC, Intel Xeon).", "r²SCAN optical spectrum in VASP, 4 runs (100 to 101 atoms): 399 to 615 s each on 16 vCPUs (AMD EPYC, Intel Xeon)."]}